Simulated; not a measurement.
{"formula": "Sc3ZrZn4", "space_group": "P4/mmm", "property": "magnetic moments under pressure", "method": {"name": "r²SCAN, from cells of slightly less and more volume with the shape and atoms relaxed, at 0 K", "program": "dft", "known_error": "In our tests of r²SCAN on three strongly magnetic metals, the net moment's fall with pressure was within 12% of the measured one in two of them, but three times too small in YFe₂, and in 29 crystals whose d ln m/d ln V was 1 or more, another meta-GGA found no magnetic order in half, and typically differed by a factor of two in the rest."}, "caution": "The crystal's structure or ground state is in some doubt; see the notes after the results.", "values": {"log_moment_slope_with_log_volume": 2.38, "hydrostatic_bulk_modulus_GPa": 88.7}, "structure": {"cell": {"a": 3.32, "c": 13.382}, "sites": [["Sc", "1a", 0, 0, 0], ["Sc", "2g", 0, 0, 0.2504], ["Zr", "1b", 0, 0, 0.5], ["Zn", "2h", 0.5, 0.5, 0.1271], ["Zn", "2h", 0.5, 0.5, 0.3727]], "relaxed_in": "r²SCAN", "starting_structure": "a calculated one from the Alexandria database"}, "ground_state": {"method": "r²SCAN", "program": "dft", "energy_above_hull_meV_per_atom": 5, "magnetic_order": "ferromagnetic", "kind_of_order_is_decided_in_this_method": false}, "notes_on_the_results": {"notes": ["With 2% less and more volume (steps of 0.02 in ln V), and the shape and atoms relaxed, in the same magnetic order, the pressure changes by +1.85 and −1.70 GPa, which is a bulk modulus of 88.7 GPa. Each 1% of volume changes a by 0.34% and c by 0.32%.", "The integral of the spin density's size, which is 0.06 μB per atom, changes by −4.66% when squeezed and by +4.84% when stretched, so d ln m/d ln V is 2.38. The net moment changes by −0.013 and +0.014 μB per formula unit.", "The remaining notes are on the crystal's structure and ground state.", "The magnetic order is undecided, since the lowest states are too close to rank with confidence. DFT often gives a metal weak moments that the real one lacks, so this one's may not be real."]}, "run_times": {"this_property": ["r²SCAN relaxation in a fixed cell, 5 runs (8 atoms, 676 k-points, spin-polarised): from 18 s (1 step) to 30 s (3 steps) on 16 vCPUs (AMD EPYC), summing to 2.0 min."]}}